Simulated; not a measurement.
{"formula": "Y12Co6Te", "space_group": "Im-3", "property": "magnetic moments under pressure", "method": {"name": "r²SCAN, from cells of slightly less and more volume with the shape and atoms relaxed, at 0 K", "program": "dft", "known_error": "In our tests of r²SCAN on three strongly magnetic metals, the net moment's fall with pressure was within 12% of the measured one in two of them, but three times too small in YFe₂, and in 29 crystals whose d ln m/d ln V was 1 or more, another meta-GGA found no magnetic order in half, and typically differed by a factor of two in the rest."}, "notes": ["The values leave out spin–orbit coupling.", "The remaining notes are on the crystal's structure and ground state.", "r²SCAN can give a metal moments that are too large, or that the real one lacks, and can choose the wrong order."], "structure": {"cell": {"a": 9.754}, "sites": [["Y", "24g", 0, 0.1959, 0.306], ["Co", "12e", 0.1109, 0, 0.5], ["Te", "2a", 0, 0, 0]], "relaxed_in": "r²SCAN", "starting_structure": "a calculated one from the Alexandria database"}, "values": {"log_moment_slope_with_log_volume": 2.72, "hydrostatic_bulk_modulus_GPa": 53.0}, "ground_state": {"method": "r²SCAN", "program": "dft", "energy_above_hull_meV_per_atom": 31, "magnetic_order": "ferromagnetic"}, "notes_on_the_results": {"notes": ["With 2% less and more volume (steps of 0.02 in ln V), and the shape and atoms relaxed, in the same magnetic order, the pressure changes by +1.11 and −1.01 GPa, which is a bulk modulus of 53.0 GPa.", "The integral of the spin density's size, which is 0.53 μB per atom, changes by −5.85% when squeezed and by +5.04% when stretched, so d ln m/d ln V is 2.72. The net moment changes by −0.075 and +0.026 μB per formula unit."]}, "run_times": {"this_property": ["r²SCAN relaxation in a fixed cell, 3 runs (19 atoms, 6×6×6 k-mesh, spin-polarised): from 42 s (4 steps) to 78 s (3 steps) on 16 vCPUs, summing to 3.1 min."]}}